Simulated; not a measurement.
{"formula": "C11H11BrN2O2", "space_group": "P2_1", "property": "band gap", "method": {"name": "HSE06, without phonons or spin–orbit coupling, but for the values that name the coupling", "program": "dft", "known_error": "In our tests on crystals of molecules or rare-gas atoms, HSE06's gap was 2 to 4.6 eV narrower than our G₀W₀'s and 3.8 narrower than one measured band gap, though 0.3 above one edge of absorption."}, "notes": ["Coordinates of k are in the reciprocal axes of the conventional cell."], "caution": "The crystal's structure or ground state is in some doubt; see the notes after the results.", "values": {"band_gap_eV": 5.01, "gap_type": "indirect", "valence_top_at": "Γ", "conduction_bottom_at": "zone-boundary point k = (0, 0, 0.5)", "least_direct_gap_eV": 5.04, "least_direct_gap_at": "Γ", "band_gap_with_spin_orbit_eV": 5.0}, "structure": {"cell": {"a": 4.878, "b": 11.568, "c": 9.77, "beta": 95.79}, "sites": [["C", "2a", 0.0044, 0.0122, 0.1786], ["C", "2a", 0.102, 0.2007, 0.098], ["C", "2a", 0.1665, 0.1112, 0.1902], ["C", "2a", 0.118, 0.691, 1.0035], ["C", "2a", 0.2137, 0.5, 0.9228], ["C", "2a", 0.2387, 0.5312, 0.3491], ["C", "2a", 0.3092, 0.4068, 0.4038], ["C", "2a", 0.275, 0.5906, 0.0155], ["C", "2a", 0.3563, 0.6219, 0.4511], ["C", "2a", 0.5042, 0.403, 0.2919], ["C", "2a", 0.4958, 0.0769, 0.8699], ["H", "2a", -0.0281, 0.6523, 0.5104], ["H", "2a", 0.0224, 0.5463, 0.313], ["H", "2a", 0.138, 0.3466, 0.3866], ["H", "2a", 0.2249, 0.2787, 0.1061], ["H", "2a", 0.1676, 0.7619, 0.074], ["H", "2a", 0.3381, 0.4221, 0.9289], ["H", "2a", 0.2444, 0.724, 0.6071], ["H", "2a", 0.3358, 0.1188, 0.2703], ["H", "2a", 0.3191, 0.0326, 0.9066], ["H", "2a", 0.4056, 0.4004, 0.5089], ["H", "2a", 0.4265, 0.1612, 0.829], ["O", "2a", 0.394, 0.1425, 0.5363], ["O", "2a", 0.3247, 0.8355, 0.7445], ["N", "2a", 0.1767, 0.6702, 0.5276], ["N", "2a", 0.4182, 0.5072, 0.2411], ["Br", "2a", 0.0798, 0.8904, 0.3085]], "relaxed_in": "r²SCAN+rVV10", "starting_structure": "a measured one from the Crystallography Open Database"}, "ground_state": {"method": "r²SCAN+rVV10", "program": "dft", "energy_above_hull_meV_per_atom": 245, "band_gap_eV": 4.18, "magnetic_order": "none"}, "notes_on_the_results": {"notes": ["The gap with spin–orbit coupling is HSE06's, less the 0.01 eV that the coupling takes from the gap in r²SCAN on this structure.", "The remaining notes are on the crystal's structure and ground state.", "The crystal's relaxation moved far from the starting structure.", "Its volume ends 5% smaller and its cell's b ends 9% shorter than in the measured structure from which it began. The calculation leaves out thermal and zero-point expansion."]}, "run_times": {"this_property": ["HSE06 single point with band energies (54 atoms, 12 k-points, bands at 7 k-points): 38 s on 16 vCPUs (AMD EPYC).", "r²SCAN single point, 2 runs (54 atoms): 11 s (20 k-points) and 15 s (72 k-points) on 16 vCPUs (AMD EPYC).", "r²SCAN single point with band energies, 2 runs (54 atoms, 20 k-points): 11 s (bands at 10 k-points) and 32 s (bands at 72 k-points) on 16 vCPUs (AMD EPYC).", "r²SCAN+SOC single point with band energies (54 atoms, 20 k-points, with a search for the band edges over many further k-points): 2.0 min on 16 vCPUs (AMD EPYC).", "Together these used 61 vCPU-minutes.", "Of these, the runs added for a study of the band edges with spin–orbit coupling (methods run: r²SCAN, r²SCAN+SOC) used 51 vCPU-minutes.", "A calculation may also rest on runs that weren't added for it."]}}